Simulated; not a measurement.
{"formula": "Sc5BiSb4", "space_group": "Immm", "property": "electric field gradients and quadrupole couplings", "method": {"name": "r²SCAN+rVV10", "program": "dft", "known_error": "In our tests on 74 crystals, 83 quadrupole couplings of various elements lay typically 10% from the measured ones, and within 25% four times in five, though small ones can be far off."}, "notes": ["The gradients are for atoms at rest. Vzz is the tensor's principal value of largest size. A coupling is the size of eQVzz/h, for the isotope's tabulated quadrupole moment Q (Stone, IAEA, INDC(NDS)-0833, 2021, and for Bi arXiv:2503.19488). A site's number counts its element's sites in the structure's order. The gradients are calculated with harder PAW data than usual, which can change the gradients at elements other than Bi by about a tenth.", "Spin–orbit coupling is left out, which can move the gradients at and beside Bi and Sb. In our tests it moved some heavy elements' by next to nothing, and Bi's in Bi₂Se₃ by over half."], "structure": {"cell": {"a": 4.162, "b": 5.887, "c": 20.79}, "sites": [["Sc", "2a", 0, 0, 0], ["Sc", "4i", 0, 0, 0.1994], ["Sc", "4i", 0, 0, 0.3973], ["Bi", "2d", 0.5, 0, 0.5], ["Sb", "4j", 0.5, 0, 0.0999], ["Sb", "4j", 0.5, 0, 0.2989]], "relaxed_in": "r²SCAN+rVV10", "starting_structure": "a calculated one from the Alexandria database"}, "values": {"sites": {"Sc1": {"Vzz_1e21_V_per_m2": -0.06, "asymmetry": 0.76, "isotope": "45Sc", "quadrupole_coupling_size_MHz": 0.311, "highest_NQR_line_MHz": 0.063}, "Sc2": {"Vzz_1e21_V_per_m2": 0.16, "asymmetry": 0.05, "isotope": "45Sc", "quadrupole_coupling_size_MHz": 0.872, "highest_NQR_line_MHz": 0.187}, "Sc3": {"Vzz_1e21_V_per_m2": -0.09, "asymmetry": 0.07, "isotope": "45Sc", "quadrupole_coupling_size_MHz": 0.466, "highest_NQR_line_MHz": 0.1}, "Bi": {"Vzz_1e21_V_per_m2": -3.45, "asymmetry": 0.2, "Vzz_axis": "along b (towards a neighbouring Sc)", "isotope": "209Bi", "quadrupole_coupling_size_MHz": 35.2, "highest_NQR_line_MHz": 5.85}, "Sb1": {"Vzz_1e21_V_per_m2": 0.27, "asymmetry": 0.56, "isotope": "121Sb", "quadrupole_coupling_size_MHz": 3.51, "highest_NQR_line_MHz": 1.0}, "Sb2": {"Vzz_1e21_V_per_m2": 0.85, "asymmetry": 0.09, "isotope": "121Sb", "quadrupole_coupling_size_MHz": 11.1, "highest_NQR_line_MHz": 3.33}}}, "ground_state": {"method": "r²SCAN+rVV10", "program": "dft", "energy_above_hull_meV_per_atom": 4, "magnetic_order": "none"}, "notes_on_the_results": {"notes": ["By Löwdin's projections, Bi's p orbital along the axis of Vzz holds 1.34 electrons, and the two across it 1.34 each on average. These counts move charge from anions to cations, so they compare only between sites with like neighbours, and to about 0.03 electron. In our tests an imbalance of under 0.2 electron followed the gradient poorly.", "At Sc1, Sc2, Sc3, Sb1 and Sb2, a coarser mesh of k-points may change the gradient by up to a quarter, or by 0.04 × 10²¹ V/m² where it is small."]}, "run_times": {"this_property": ["r²SCAN+rVV10 single point with electric field gradients, 2 runs (10 atoms, 800 eV cutoff): 39 s (675 k-points) and 66 s (1,620 k-points) on 16 vCPUs (AMD EPYC).", "r²SCAN+rVV10 single point (10 atoms, 336 k-points): 11 s on 16 vCPUs (AMD EPYC).", "Together these used 31 vCPU-minutes."]}}